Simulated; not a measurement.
{"formula": "K2Ni(H2P2O7)2·2H2O", "space_group": "P-1", "property": "magnetic ordering temperature, exchange couplings and magnons", "method": {"name": "r²SCAN+U (U = 2.4 eV on Ni) fit to collinear orders' energies, with a classical Monte Carlo", "program": "The DFT code and UppASD 6.0.2", "known_error": "On oxides and fluorides with a U it was mostly too low, and came within a quarter of the measured ordering temperature for 7 of 9 in our first test but only 1 of 11 in a second, where it gave 0.1 to 2 times the measured one, and it was far too high for a ferromagnetic iodide."}, "notes": ["These values belong to the calculated collinear order, which may well not be the real one, and another order would have others.", "The couplings are from the energies of collinear orders, with the relaxed crystal held. 14 runs were made, in cells of up to 62 atoms. The k-meshes have 12 to 18 points.", "The model leaves out anisotropy, which can hold a collinear order against a small gain.", "The Curie–Weiss temperature is much rougher than an ordering temperature, and can have the wrong sign where couplings compete.", "A coupling's neighbours are the number of such pairs that an atom of its first site has, on average.", "With the same couplings, quantum spins S would have mean-field and Curie–Weiss temperatures (S + 1)/S times as large as these classical ones.", "With a U the couplings and magnons may still be too strong. Classical spins order too low, which can hide that in the temperature.", "The remaining notes are on the crystal's structure and ground state.", "In our tests on oxides of divalent Mn or Ni, the gap in r²SCAN with a U was mostly too narrow, by up to 1.8 eV.", "r²SCAN+U can choose the wrong magnetic order, or give one to a crystal that really has none."], "caution": "Some of these results are doubtful; see the notes after them.", "values": {"curie_temperature_K": null, "mean_field_temperature_K": null, "curie_weiss_temperature_K": -0.27, "model_keeps_the_order": false, "magnon_bandwidth_meV": null, "mean_spins_with_what_they_induce_μB": {"Ni": 2.0}, "chief_couplings": [{"pair": "Ni–Ni", "distance_Å": 7.33, "neighbours": 2, "J_meV": -0.01}, {"pair": "Ni–Ni", "distance_Å": 7.52, "neighbours": 2, "J_meV": -0.03}, {"pair": "Ni–Ni", "distance_Å": 8.49, "neighbours": 2, "J_meV": 0.0}]}, "structure": {"cell": {"a": 6.833, "b": 7.327, "c": 7.521, "alpha": 80.52, "beta": 72.33, "gamma": 83.08}, "sites": [["K", "2i", 0.3889, 0.7633, 0.201], ["Ni", "1a", 0, 0, 0], ["H", "2i", 0.114, 0.3113, 0.7875], ["H", "2i", 0.1276, 0.1712, 0.6461], ["H", "2i", 0.2509, 0.4536, 0.0328], ["H", "2i", 0.4449, 0.2249, 0.4276], ["P", "2i", 0.1761, 0.2231, 0.2553], ["P", "2i", 0.252, 0.6884, 0.7402], ["O", "2i", 0.0485, 0.2062, 0.7699], ["O", "2i", 0.0655, 0.7339, 0.6463], ["O", "2i", 0.2046, 0.1052, 0.1023], ["O", "2i", 0.244, 0.8278, 0.8682], ["O", "2i", 0.243, 0.4887, 0.8326], ["O", "2i", 0.2631, 0.1411, 0.4143], ["O", "2i", 0.266, 0.4158, 0.1661], ["O", "2i", 0.4374, 0.71, 0.5581]], "relaxed_in": "r²SCAN+U (U = 2.4 eV on Ni)", "starting_structure": "a measured one from the Crystallography Open Database"}, "ground_state": {"method": "r²SCAN+U", "program": "dft", "energy_above_hull_meV_per_atom": 0, "magnetic_order": "ferromagnetic", "kind_of_order_is_decided_in_this_method": false}, "notes_on_the_results": {"notes": ["They are fitted to E = −Σ J e·e over pairs of unit vectors, so a positive J favours parallel spins. There are 5 couplings, out to 9.4 Å, which take in those of longer bonds. Of the couplings, 2 are too small to tell from none, and taken as none. The fit misses the energies by 0.00 meV per spin, where those energies span 0.07 meV per spin. One of the orders lies 0.07 meV per spin below the calculated order.", "All of one atom's couplings add up to: Ni −0.07 meV.", "Cooled in UppASD, the model ends in another collinear order, 0.07 meV per spin below this order. In that state the Ni–Ni pairs at 7.33 Å that are parallel in this order have a mean cosine of −1.00, and the Ni–Ni pairs at 7.52 Å that are parallel in this order have a mean cosine of −1.00.", "In a classical Monte Carlo (UppASD) the cooled state orders at 0.14 K, against 0.27 K in mean field. Since that state isn't the collinear order that was calculated, neither of its temperatures is given as a value.", "The remaining notes are on the crystal's structure and ground state.", "The magnetic order is undecided, since the lowest states are too close to rank with confidence."]}, "run_times": {"this_property": ["r²SCAN+U single point, 14 runs (62 atoms, spin-polarised): from 14 s (12 k-points) to 41 s (18 k-points) on 16 vCPUs, summing to 4.7 min.", "UppASD, classical Heisenberg Monte Carlo temperature scan with the model's ground state (1 spin and 3 couplings per cell, supercells of some thousands of spins): 37 s on 16 vCPUs (AMD EPYC).", "Together these used 85 vCPU-minutes."]}}